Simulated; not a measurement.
{"formula": "RbY(TeO3)2", "space_group": "Pnma", "property": "relaxed structure and ground state", "method": {"name": "vdW-DF-cx", "program": "VASP 6.6.1", "in_general": "The crystal is relaxed with density functional theory in VASP, a plane-wave PAW code, using vdW-DF-cx, a nonlocal van der Waals functional, with spin. DFT starts from a learned potential's guess (PET-MAD or PET-OMat) where that lies near the starting structure, and from the starting structure too where the guess goes far. A few collinear magnetic orders are tried wherever a moment survives, and the relaxation keeps the starting symmetry unless such an order lowers it. All this is at 0 K, for perfectly ordered crystals, without zero-point energy, spin–orbit coupling or a Hubbard U. VASP gives the energies, forces and stresses, and our own optimiser moves the atoms and the cell, with the stress corrected for the finite cutoff."}, "values": {"volume_Å3_per_atom": 17.33, "density_g_per_cm3": 5.04, "formation_energy_eV_per_atom": -1.96, "band_gap_eV": 2.87, "least_direct_gap_eV": 2.87, "magnetic_order": "none"}, "structure": {"cell": {"a": 13.504, "b": 6.097, "c": 8.417}, "sites": [["Rb", "4c", 0.1411, 0.25, 0.0162], ["Y", "4c", 0.4132, 0.25, 0.7799], ["Te", "4c", 0.1904, 0.25, 0.5033], ["Te", "4c", 0.4161, 0.25, 0.2194], ["O", "4c", 0.3289, 0.25, 0.5457], ["O", "4c", 0.4834, 0.25, 0.0216], ["O", "8d", 0.016, 0.5113, 0.8096], ["O", "8d", 0.1947, 0.0131, 0.3595]], "relaxed_in": "vdW-DF-cx", "starting_structure": "a measured one from the Crystallography Open Database", "before_relaxation": {"space_group": "Pnma", "cell": {"a": 13.728, "b": 6.041, "c": 8.632}, "sites": [["Rb", "4c", 0.1349, 0.25, 0.0065], ["Y", "4c", 0.4079, 0.25, 0.7876], ["Te", "4c", 0.1952, 0.25, 0.5048], ["Te", "4c", 0.4224, 0.25, 0.2177], ["O", "4c", 0.3275, 0.25, 0.5574], ["O", "4c", 0.4779, 0.25, 0.0215], ["O", "8d", 0.0092, 0.5141, 0.8013], ["O", "8d", 0.1981, 0.0138, 0.3682]]}}, "measured": ["Measured at 298 K: a = 13.728 Å, b = 6.041 Å and c = 8.632 Å (Kim et al., Inorganic Chemistry, 2014; COD 4341955). The relaxed volume is 3.2% smaller. In the measured cell, the relaxed fractional coordinates put every atom within 0.12 Å of its measured place."], "notes_on_the_results": {"notes": ["Relaxed RbY(TeO₃)₂: space group Pnma, 40 atoms in the primitive cell, 17.33 Å³ per atom, 5.04 g/cm³", "Neighbours: Rb has 10 O at 2.90 to 3.31 Å. Y has 6 O (3 at 2.24, 2 at 2.27 and 1 at 2.28 Å) [YO₆ octahedron, angles 86 to 92°]. Te1 and Te2 have 3 O at 1.88 to 1.90 Å [TeO₃ trigonal pyramid]. O1, O3 and O4 have 1 Te at 1.88 to 1.90 Å, 1 Y at 2.24 to 2.28 Å and 2 Rb at 2.90 to 3.31 Å. O2 has 1 Te at 1.90 Å and 1 Y at 2.24 Å. The shortest Rb–Y distance is 3.84 Å.", "Formation energy: −1.960 eV per atom, from bcc Rb (space group Im-3m), hcp Y (space group P6_3/mmc), trigonal Te (space group P3_121) and O₂ molecules.", "Magnetism: no moments survive from a start with parallel spins.", "Band gap (vdW-DF-cx): 2.87 eV, direct, at Γ."]}, "run_times": {"this_calculation": ["The learned potential PET-MAD, first guess at the structure, which DFT may not use (40 atoms): 11 s on 4 vCPUs (Intel Xeon).", "VASP, vdW-DF-cx single point, 2 runs (40 atoms): 12 min (36 k-points) and 41 min (8 k-points, spin-polarised, light settings) on 32 vCPUs (Intel Xeon).", "The learned potential PET-OMat, finite-difference Hessian to precondition DFT's relaxation (40 atoms): 16 s on 4 vCPUs (AMD EPYC).", "VASP, vdW-DF-cx relaxation (40 atoms, 8 k-points, 13 steps): 32 min on 32 vCPUs (Intel Xeon).", "VASP, vdW-DF-cx single point with band energies (40 atoms, 18 k-points, bands at 87 k-points): 39 min on 32 vCPUs (AMD EPYC).", "Together these used 66 vCPU-hours."]}}